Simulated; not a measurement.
{"subject": "Diffusion of one Re adatom on Al(100)", "series": ["Adatoms on Al(100), in which the adatom changes", "Re adatoms on metals' fcc (100) faces, in which the substrate's metal changes"], "substrate": "The cell has Al₈₀ and one adatom, in 11.28 × 11.28 Å at 90°, and is 23.5 Å high. It was cut from the fcc crystal (a = 3.990 Å in r²SCAN+rVV10), with close-packed rows along x, and its lowest 32 atoms are held. The clean slab was relaxed in each semilocal method, also from one random shake, which found nothing lower by over 0.02 eV. No other reconstruction was tried, whatever the real face does.", "method": {"r²SCAN+rVV10": "Plane-wave PAW in the DFT code, with a cutoff of 450 eV (the middle of a smooth one), 3 × 3 k-points centred on Γ, Gaussian smearing of 0.15 eV extrapolated to zero, and a dipole correction. Spin is collinear, with a free moment. Each site and saddle is converged to 0.03 eV/Å on DFT's own forces, and each saddle's DFT curvature along its path is negative or nearly zero, unless a doubt says otherwise. Forces had an SCF tolerance of 1e-6 eV an atom, which is looser than the default. Each energy had the default, and the program's search for lower electronic states.", "PBEsol": "Converged in the same way at its own lattice constant (+0.6%), with a cutoff of 420 eV. Its points began at r²SCAN+rVV10's, and it had no search of its own for other sites or paths.", "RPBE": "Converged in the same way at its own lattice constant (+1.9%), with a cutoff of 420 eV. Its points began at r²SCAN+rVV10's, and it had no search of its own for other sites or paths.", "search": "The learned potential PET-MAD-S v1.6.0, corrected to this case's 4 r²SCAN+rVV10 points, proposed the structures. From 4 unlike places it found 0 sites and traced 0 paths between sites. Exchange with the surface's atoms isn't covered. Every energy here is DFT's, but which sites a saddle joins, and the stability of each point in other directions, rest on that corrected potential.", "left_out": "The energies have no zero-point or thermal part, and no spin–orbit coupling. The cell is neutral, and the surface has no defects but those named."}, "known_errors": ["Against 87 measured barriers on flat faces, mostly of metals, r²SCAN+rVV10's median error is 26% (0.08 eV), more often too high than too low, which misses our mark of 20%. Between cases that share an adatom or a substrate and differ by over 0.1 eV, it has the right order in 169 of 186 pairs, with a mean error of 47% of the mean difference. The measurements have errors too, and those of different laboratories sometimes differ severalfold. On the 67 that all three have, the median errors are 25% in r²SCAN+rVV10, 26% in PBEsol and 19% in RPBE.", "Against 26 measured adsorption energies of metal atoms, nearly all on metals, r²SCAN+rVV10's median error is 26% (0.53 eV; always guessing the measured median gives 15%), and it binds too strongly in 21. That misses our mark of 10%.", "A harder search from other starts, begun on another potential, was made for 24 random cases of this sort. It changed none of 31 barriers by over 0.03 eV, and 2 more had a value in only one of the searches. Rearranged structures are only met by chance, and it met one over 0.1 eV below the usual search's lowest in 1 of those cases. In one its lowest site was 1.6 eV (20%) higher.", "In 15 random cases on flat metals, two more layers with a finer k-mesh and more vacuum changed barriers by a mean of 0.01 eV (2% of their mean size) and at most 0.03 eV, and adsorption energies by a mean of 0.04 eV (1% or less of their mean size) and at most 0.14 eV. In 1 case the larger cell gave no barrier. In one more the two cells' lowest sites were unlike structures, 2.8 eV apart.", "In 11 random cases on flat metals, a wider cell changed barriers by a mean of 0.01 eV (3% of their mean size) and at most 0.07 eV, and adsorption energies by a mean of 0.04 eV (1% of their mean size) and at most 0.11 eV. In one more the two cells' lowest sites were unlike structures, 1.1 eV apart."], "meanings": "An adsorption energy is from the clean slab and the free atom, and is negative where the atom binds. A barrier for hopping is the highest saddle on the lowest route that was found from the adatom's lowest site to a copy of it, less that site's energy. A structure counts as rearranged, and not as a site, if an atom of the slab has left its place, or if the adatom lies over 2 Å below where it would touch the slab from above (by covalent radii).", "doubts": ["Some of these results are doubtful; see the notes after them."], "energies_eV": {"adsorption energy in the rearranged structure": {"r²SCAN+rVV10": -7.604, "PBEsol": -8.419, "RPBE": -6.879}}, "not_found": ["r²SCAN+rVV10 has no barrier for hopping in the easiest direction, as the starts that were followed sank or reacted on the learned potential. That is no proof that DFT has no site on the surface."], "agreement_between_methods": ["They agree on the sign of each energy that more than one of them gives."], "sites_and_saddles_in_r²SCAN+rVV10": {"rearranged structure": {"nearest_neighbours_A": "1 Al at 2.49, 1 Al at 2.52, 1 Al at 2.55, 1 Al at 2.64, 1 Al at 2.65, 2 Al at 2.71, 1 Al at 2.72, 1 Al at 2.75", "height_over_the_clean_slab's_outermost_atom_A": -0.33, "most_displaced_atom_of_the_slab": "Al, by 1.96 Å, with its neighbours 1 Re at 2.49, 1 Al at 2.60 Å", "adatom's_Hirshfeld_moment_muB": 0.0, "change_in_the_work_function_eV": -0.17, "atoms_around_the_adatom_A": "Re 0.00 0.00 0.00; Al -0.56 2.18 1.06; Al -1.36 -0.98 -1.89; Al 1.44 -0.97 -1.87; Al -1.43 -2.14 0.61; Al 1.38 -2.17 0.63; Al -2.66 0.35 0.37; Al 2.66 0.31 0.41; Al 1.38 1.79 -1.51; Al -1.34 1.77 -1.62; Al 0.05 0.48 -3.79"}}, "clean_surface": {"work_function_eV": {"r²SCAN+rVV10": 4.42, "PBEsol": 4.35, "RPBE": 4.24}}, "free_atom": {"moment_muB": {"r²SCAN+rVV10": 5.0, "PBEsol": 5.0, "RPBE": 5.0}}, "notes_on_the_results": {"doubts": ["At the rearranged structure an atom far from the adatom has moved by 1.5 Å, so its energy probably depends on the cell's size."]}, "run_times": ["r²SCAN+rVV10 relaxation of a bulk metal in the DFT code (1 atoms): 7 s on 8 vCPUs (AMD EPYC).", "r²SCAN+rVV10 relaxation of a clean slab (80 atoms): 103 s on 16 vCPUs (AMD EPYC).", "search for sites and paths on the learned potential PET-MAD-S v1.6.0 (81 atoms): 109 s on 8 vCPUs (AMD EPYC).", "r²SCAN+rVV10 single points that steer the search in the DFT code (81 atoms): 14 s on one H100.", "search for sites and paths on the learned potential PET-MAD-S v1.6.0, corrected to the DFT points so far, 2 runs (81 atoms): 93 to 117 s each on 8 vCPUs (Intel Xeon).", "r²SCAN+rVV10 points that settle a minimum, and its search for lower states, in the DFT code (81 atoms): 34 s on one H100.", "r²SCAN+rVV10 single point of a clean slab, with the search for lower states, in the DFT code (80 atoms): 111 s on 16 vCPUs (AMD EPYC).", "r²SCAN+rVV10 states of a free atom in the DFT code (1 atoms): 34 s on 8 vCPUs (AMD EPYC).", "PBEsol relaxation of a bulk metal in the DFT code (1 atoms): 5 s on 8 vCPUs (AMD EPYC).", "PBEsol relaxation of a clean slab, 2 runs (80 atoms): 9 to 56 s each on 16 vCPUs (AMD EPYC).", "PBEsol single point of a clean slab, with the search for lower states, in the DFT code (80 atoms): 77 s on 16 vCPUs (AMD EPYC).", "PBEsol states of a free atom in the DFT code (1 atoms): 11 s on 8 vCPUs (AMD EPYC).", "PBEsol points that settle a minimum, and its search for lower states, in the DFT code (81 atoms): 28 s on one H100.", "RPBE relaxation of a bulk metal in the DFT code (1 atoms): 6 s on 8 vCPUs (AMD EPYC).", "RPBE relaxation of a clean slab, 2 runs (80 atoms): 12 to 65 s each on 16 vCPUs (AMD EPYC).", "RPBE single point of a clean slab, with the search for lower states, in the DFT code (80 atoms): 87 s on 16 vCPUs (AMD EPYC).", "RPBE states of a free atom in the DFT code (1 atoms): 10 s on 8 vCPUs (AMD EPYC).", "RPBE points that settle a minimum, and its search for lower states, in the DFT code (81 atoms): 58 s on one H100."]}